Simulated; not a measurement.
{"material": "amorphous Hf₈₄Si₁₀La₆ oxide", "family": "optical oxide films and glasses", "design": {"base": "Hf", "second": "Si", "second_percent": 10, "third": "La", "third_percent": 6, "fourth": null, "fourth_percent": 0}, "nominal_atomic_percent": {"Hf": 28.28, "La": 2.02, "O": 66.33, "Si": 3.37}, "method": "The learned potential PET-MAD-S 1.6 cooled 6 melts of about 100 atoms (starting temperature 4200 to 4500 K) at 92 to 99 K/ps, with its pressure corrected to DFT's, to 45% of their starting temperature, and then to 300 K in a few ps. r²SCAN+rVV10 then relaxed each glass's atoms and volume at 0 K. Springs kept the hot anions from pairing. So fast a quench leaves more disorder than a real glass has, and the composition may really crystallise or unmix. VASP then calculated the cells in r²SCAN+rVV10 at one k-point, without spin. A cell counts as relaxed if no force is over 0.15 eV/Å. A learned potential proposes how the ions follow a strain or a field, and directions in which it slides are pinned. That can leave one cell's modulus a fifth too high. The moduli are Voigt's averages, an upper bound. Neighbours are counted within 1.32 times the cation's usual distance to its three nearest anions, and their means are over the cations. The mean bond length averages each kind of bond's median. The formation energy is from the elements' crystals and molecules, whose runs had their own cutoff and k-meshes, with no correction. The electrons' responses are plain r²SCAN's. The spectrum is of independent electrons on a finer mesh, with the empty bands raised by HSE06's shift. Tauc's line is fitted where α is 30,000 to 200,000 per cm, and no gap is given where it ends well below the cells' lowest transitions. The index is at 633 nm, from ε∞ in a finite field, with that spectrum's dispersion.", "check_against_measurements": {"summary": "Against measurements on dense films and bulk glasses of oxides and oxynitrides, this method's mean error, and its root-mean-square error in a change, were: density 1% low and 5% (45 cases); Young's modulus 18% low and 21% (29 cases); index 1% high and 3% (34 cases); dielectric constant κ 3% low and 37% (76 cases); Tauc gap 13% low and 23% (31 cases, and 1 with no value). Over amorphous materials of all sorts, they were 1% high and 2% for 50 bond lengths, and 1% high and 13% for 53 coordination numbers. No formation energy or thermal conductivity was compared.", "properties": {"density": {"bar": "met", "least_change_taken_as_resolved": "12%"}, "Young's modulus": {"bar": "missed, with an error in a change of 21% (23% among films), against a bar of 11% and 64% for predicting no change", "least_change_taken_as_resolved": "26%"}, "refractive index": {"bar": "missed, with an error in a change of 4.1% among films, against a bar of 3.5% and 19% for predicting no change", "least_change_taken_as_resolved": "7%"}, "dielectric constant κ": {"bar": "missed, with an error in a change of 37% (45% among films), against a bar of 15% and 90% for predicting no change", "least_change_taken_as_resolved": "57%"}, "Tauc gap": {"bar": "missed, with an error in a change of 23%, against a bar of 9% and 39% for predicting no change", "least_change_taken_as_resolved": "26%"}, "mean bond length": {"bar": "missed, with an error in a change of 2.7% among films, against a bar of 2% and 22% for predicting no change", "least_change_taken_as_resolved": "4%"}, "mean coordination number": {"bar": "missed, with an error in a change of 13% (15% among films), against a bar of 10% and 69% for predicting no change", "least_change_taken_as_resolved": "17%"}}}, "density_g_per_cm3": {"mean": 8.579, "standard_error": 0.176, "cells": 6}, "youngs_modulus_gpa": {"mean": 133.273, "standard_error": 7.268, "cells": 6}, "refractive_index": {"mean": 2.043, "standard_error": 0.026, "cells": 4}, "static_dielectric_constant": {"mean": 17.418, "standard_error": 1.169, "cells": 4}, "tauc_gap_ev": {"mean": 5.502, "standard_error": 0.08, "cells": 4}, "mean_coordination": {"mean": 6.204, "standard_error": 0.102, "cells": 6}, "mean_bond_length_angstrom": {"mean": 2.104, "standard_error": 0.006, "cells": 6}, "formation_energy_ev_per_atom": {"mean": -3.653, "standard_error": 0.01, "cells": 6}, "reuss_lower_bound_on_youngs_modulus_gpa": 114.022, "neighbours": {"Hf": {"O": {"number": 6.349, "median_distance_angstrom": 2.106}}, "La": {"O": {"number": 7.667, "median_distance_angstrom": 2.495}}, "O": {"Hf": {"number": 2.71, "median_distance_angstrom": 2.106}, "La": {"number": 0.232, "median_distance_angstrom": 2.495}, "Si": {"number": 0.207, "median_distance_angstrom": 1.634}}, "Si": {"O": {"number": 4.1, "median_distance_angstrom": 1.634}}}, "spectrum": {"note": "Near and below the gap it includes the defect states that so fast a quench leaves.", "photon_energy_ev": [4.5, 5.0, 5.5, 6.0, 6.5, 7.0, 7.5, 8.0, 8.5], "epsilon_2": [0.0, 0.001, 0.031, 0.318, 1.09, 2.436, 3.735, 4.716, 5.063]}, "notes_on_the_results": {"remarks": ["HSE06's highest filled and lowest empty levels at Γ, which may be a defect's, lie 5.32, 5.26, 5.07, 5.65 eV apart in the cells. It puts the six levels on each side of the gap 1.13 eV further apart, on average, than r²SCAN does.", "Tauc's line is fitted to the cells' mean r²SCAN spectrum of independent electrons, raised by that much, where α is 30,000 to 200,000 cm⁻¹. α first reaches 10,000 cm⁻¹ at 5.70 eV and 100,000 cm⁻¹ at 6.40 eV.", "The cells' own indices are 1.977, 2.040, 2.105, 2.047, and those cells' mean density is 8.651 g/cm³."]}, "run_times": ["melt and quench on the learned potential PET-MAD-S 1.6 (with VASP's single points, to correct its pressure), 6 runs (98 to 101 atoms): 5,110 to 6,016 s each on 4 vCPUs (AMD EPYC).", "r²SCAN+rVV10 relaxation in VASP, 6 runs (98 to 101 atoms): 539 to 3,450 s each on 16 vCPUs (AMD EPYC, Intel Xeon).", "r²SCAN response to a field in VASP, 4 runs (98 to 101 atoms): 2,064 to 3,236 s each on 16 vCPUs (AMD EPYC).", "r²SCAN+rVV10 force constants in VASP, 4 runs (98 to 101 atoms): 621 to 911 s each on 16 vCPUs (AMD EPYC, Intel Xeon).", "r²SCAN+rVV10 elastic constants in VASP, 6 runs (98 to 101 atoms): 1,105 to 1,904 s each on 16 vCPUs (AMD EPYC).", "HSE06 levels in VASP, 4 runs (98 to 101 atoms): 326 to 428 s each on 16 vCPUs (AMD EPYC).", "r²SCAN optical spectrum in VASP, 4 runs (98 to 101 atoms): 695 to 950 s each on 16 vCPUs (AMD EPYC, Intel Xeon)."]}